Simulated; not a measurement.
{"material": "amorphous Ga₂O₃", "defect": "Mg in place of Ga", "method": "These results are calculated by density functional theory, in the hybrid HSE06 unless a key names another functional. The film is modelled by 6 periodic cells, with no surface, which were chosen from 8 for a low energy and a wide gap. First the learned potential PET-MAD-S 1.6 quenched them from the melt at about 50 K/ps, with springs to keep hot anions from pairing. r²SCAN then aged each by keeping whichever of over 100 local disturbances lowered it, and r²SCAN+rVV10 relaxed it to zero stress. Plain r²SCAN then relaxed its atoms once more. Each site is a random Ga atom of a cell. The film only relaxes about the defect, and isn't melted or annealed with it, so an impurity that was there during growth may be bonded otherwise. Our plane-wave PAW DFT code relaxed each charge at fixed volume and spin, first in r²SCAN (500 eV) from distorted starts and from the neighbouring charges' structures, and then in HSE06 (450 eV) from the best of those, at the k-point (¼, ¼, ¼), with Γ too for the band edges. Spin–orbit coupling and zero-point motion are left out. Charged cells have Kumagai and Oba's correction, and vertical levels that of Gake et al., both in our own code, with the film's dielectric constants from perturbation theory in r²SCAN, at Γ in one to three of its cells.", "known_error": "In our tests, mostly on vacancies, H and main-group guests in oxides and nitrides, a site's thermodynamic level in HSE06 moved by 0.05 eV in VASP at the same structures (root mean square), by 0.2 in a cell four times as large, and by 0.2 with 60% more starts, which moved a mean of six sites by 0.1. Most hardly moved, and a few by 1 eV or more. Those starts moved HSE06's vertical levels by 0.4 eV, and formation energies in both HSE06 and r²SCAN by 0.2, apart from two sites in Si₃N₄. Where we compared them, HSE06's gaps of such cells lay from about 1.5 eV under measured ones (SiO₂ and AlN) to about 1 over (Nb₂O₅), so whether a level near an edge is in a real film's gap isn't settled.", "check_against_measurements": "In HSE06, eleven vertical levels in amorphous oxides were 0.9 eV from measured absorption, photoemission and detrapping energies (root mean square), which misses our bar of 0.6, though an absorption also has the attraction that these leave out. The error in a change was 1.2 eV, against 2.1 for predicting none. HSE06's thermodynamic levels in two silicate glasses failed against redox potentials in melts: under 80% of pairs were in order, and changes were worse than predicting none. A melt compensates each charge and these cells don't, and the errors follow the defect's charge, by about 1 eV for each unit.", "definitions": "A level is the Fermi level at which two relaxed charges are equal in energy, whatever barrier lies between them. A vertical level keeps the atoms of its first charge, and has no attraction between electron and hole. Each method's edges are its own highest filled and lowest empty levels of the same cell with nothing added. They can be tail states, and they and the film's own traps can lie on the miscoordinated atoms that a fast quench leaves. U is the level at which a charge gains an electron less that at which it loses one. It is given only at sites where every carrier is on or beside the defect, and the spin on the Mg changes in both steps with no bond between anions made or broken, so its mean needn't be the difference of the mean levels. A carrier counts as spread if under about half of it lies in a sphere of 15 atoms' volume. So small a cell can't hold a shallow, hydrogen-like state. A state with no unpaired electron is spin-restricted. Each method has its own state of each charge, which is the lowest that it found, except that one with a spread carrier has to be 0.7 eV lower to count, and one with a carrier trapped elsewhere 0.5 eV. Charges that weren't tried can be lower, as the film itself can trap further carriers. A bond is any contact within 0.45 Å of the covalent radii's sum that no third atom bridges at over 80°. Formation energies have the Fermi level at the method's own valence edge, and exchange atoms with hcp Mg and α-Ga. They leave out what the glass itself gained, where undoing the defect shows a gain. If the Mg held all the change, its formal valence would be the charge plus 3. An atom's spin or share is that in its Voronoi cell.", "charges_tried": ["0", "−1"], "site": "6 of 6", "place_angstrom": [2.76, 0.01, 2.78], "bonds_of_the_Ga_that_was_there_in_r2scan": "O at 1.82, O at 1.84, O at 1.85, O at 1.91 Å", "the_host_cells_atoms_by_number_of_bonds_in_r2scan": {"Ga": {"4": 22, "5": 18, "6": 2}, "O": {"2": 3, "3": 56, "4": 4}}, "structure_before_relaxing_made_from_the_r2scan_host": {"lattice_angstrom": [[10.767, -0.296, 0.068], [-0.297, 10.896, -0.041], [0.068, -0.041, 10.843]], "positions_angstrom": {"Ga1": [1.14, 9.29, 4.59], "Ga2": [8.13, 7.17, 9.25], "Ga3": [4.79, 4.86, 0.23], "Ga4": [1.93, 0.48, 8.75], "Ga5": [10.46, 2.01, 8.88], "Ga6": [9.62, 10.47, 2.36], "Ga7": [2.63, 6.65, 9.75], "Ga8": [4.43, 1.13, 6.6], "Ga9": [5.37, 4.27, 3.19], "Ga10": [-0.05, 8.77, 7.74], "Ga11": [5.37, 4.88, 6.39], "Ga12": [1.69, 6.55, 6.71], "Ga13": [8.33, 4.07, 7.97], "Ga14": [5.57, 1.28, 2.25], "Ga15": [6.08, 7.31, 3.98], "Ga16": [6.95, 11.04, 4.67], "Ga17": [4.02, 10.32, 0.0], "Ga18": [9.45, 6.31, 5.85], "Ga19": [8.25, 4.19, 0.0], "Ga20": [6.28, 8.05, 6.69], "Ga21": [5.65, 3.15, 8.64], "Ga22": [2.65, 7.14, 3.75], "Ga23": [8.39, 2.48, 2.87], "Ga24": [3.41, 2.12, 11.18], "Ga25": [9.33, 2.96, 5.45], "Ga26": [10.01, 5.32, 2.82], "Ga27": [4.48, 9.49, 4.92], "Ga28": [5.53, 7.92, 10.11], "Ga29": [7.33, 6.42, 1.52], "Ga30": [8.85, 9.33, 5.57], "Ga31": [0.51, 1.8, 3.92], "Ga32": [7.67, 0.89, 7.79], "Ga33": [1.18, 8.7, 1.13], "Ga34": [2.63, 3.78, 7.97], "Ga35": [0.85, 4.3, 10.81], "Ga36": [6.8, 9.46, 1.71], "Ga37": [7.45, 1.35, 10.71], "Ga38": [3.2, 9.1, 7.88], "Ga39": [9.34, 10.01, 10.29], "Ga40": [2.76, 3.79, 5.13], "Ga41": [2.18, 4.18, 2.38], "O42": [0.66, 10.89, 3.37], "O43": [6.39, 8.95, 4.95], "O44": [4.17, 9.08, 9.45], "O45": [4.62, 4.16, 4.86], "O46": [1.85, 3.05, 0.83], "O47": [8.11, 0.2, 9.44], "O48": [8.92, 5.49, 1.32], "O49": [6.5, -0.11, 2.95], "O50": [2.04, 2.83, 3.69], "O51": [9.03, 2.27, 7.66], "O52": [2.38, 5.37, 3.85], "O53": [0.07, 2.28, 5.57], "O54": [6.5, 7.65, 8.47], "O55": [3.31, 2.58, 6.48], "O56": [-0.04, 7.01, 7.15], "O57": [5.67, 0.92, 0.41], "O58": [4.03, 4.42, 1.88], "O59": [1.33, 8.23, 2.96], "O60": [5.92, 6.48, 5.75], "O61": [3.74, 1.43, 2.11], "O62": [6.7, 3.9, 7.17], "O63": [8.67, 10.06, 3.92], "O64": [8.17, 10.5, 0.97], "O65": [7.73, 10.59, 6.42], "O66": [5.39, 0.42, 5.21], "O67": [0.04, 0.58, 9.38], "O68": [8.01, 1.86, 4.66], "O69": [8.22, 2.55, 1.02], "O70": [10.43, 9.47, 0.98], "O71": [10.1, 3.4, 10.07], "O72": [6.35, 2.79, 2.83], "O73": [1.39, 9.46, 8.58], "O74": [2.65, 9.86, 1.26], "O75": [4.5, 3.23, 10.19], "O76": [6.45, 5.7, 3.11], "O77": [9.35, 8.56, 9.07], "O78": [8.32, 7.74, 6.36], "O79": [4.35, 6.46, 10.46], "O80": [1.32, 7.36, -0.02], "O81": [1.92, 4.76, 6.51], "O82": [9.19, 4.58, 6.39], "O83": [7.26, 7.95, 2.61], "O84": [0.71, 5.12, 1.68], "O85": [3.22, 0.03, 7.41], "O86": [4.56, 8.86, 6.66], "O87": [2.82, 10.2, 4.4], "O88": [4.4, 4.49, 7.96], "O89": [2.01, 4.9, 9.48], "O90": [1.53, 2.37, 8.52], "O91": [10.02, 1.42, 2.63], "O92": [5.3, 9.14, 0.75], "O93": [4.32, 7.93, 3.7], "O94": [5.84, 1.42, 7.87], "O95": [7.25, 7.6, 0.01], "O96": [9.37, 3.82, 3.69], "O97": [3.19, 0.66, 10.14], "O98": [7.31, 2.98, 9.57], "O99": [10.65, 9.31, 6.05], "O100": [2.78, 7.21, 8.01], "O101": [6.56, 5.01, 0.49], "O102": [8.53, 5.39, 9.23], "O103": [2.04, 7.79, 5.41], "O104": [9.96, 6.56, 4.15], "Mg105": [2.76, 0.01, 2.78]}}, "gap_in_hse06_ev": 3.7, "gap_in_r2scan_ev": 2.48, "levels": [{"charges": "0/−1", "above_valence_edge_in_hse06_ev": 0.91, "below_conduction_edge_in_hse06_ev": 2.78, "above_valence_edge_in_r2scan_ev": 0.22, "notes_on_hse06": ["Here the spin changes on the atoms beside the Mg, and hardly on the Mg itself."]}], "vertical_levels": [{"from_charge": "0", "to_charge": "−1", "above_valence_edge_in_hse06_ev": 2.56, "below_conduction_edge_in_hse06_ev": 1.14}], "states_in_hse06": [{"charge": "0", "unpaired_electrons": 1, "carriers": "on or beside the defect", "lowest_of_the_charges_tried_at_fermi_levels": "below 0.91 eV", "formation_energy_in_r2scan_ev": 0.11, "bonds_of_the_added_Mg": "O at 1.90, O at 1.92, O at 1.99, O at 2.08 Å", "atoms_with_most_spin": [{"atom": "O74", "spin": 0.78, "from_the_added_atom_angstrom": 2.1, "bonds": "Ga at 1.95, Ga at 2.01, Mg at 2.08 Å"}, {"atom": "O97", "spin": 0.17, "from_the_added_atom_angstrom": 3.5, "bonds": "Ga at 1.83, Ga at 1.91, Ga at 1.92 Å"}], "unpaired_electrons_tried_in_either_method": [1], "starts": {"HSE06": 3, "r²SCAN": 9}, "largest_force_ev_per_angstrom": 0.022, "relaxed_positions_of_atoms_that_moved_over_0.15_angstrom": {"O42": [0.55, 10.86, 3.46], "O61": [3.85, 1.55, 2.05], "O85": [3.33, 0.09, 7.6], "O87": [2.79, 10.24, 4.54], "O97": [3.08, 0.56, 10.34], "Mg105": [2.73, 0.31, 2.96]}}, {"charge": "−1", "unpaired_electrons": 0, "lowest_of_the_charges_tried_at_fermi_levels": "above 0.91 eV", "formation_energy_in_r2scan_ev": 0.33, "correction_included_in_hse06_ev": 0.22, "bonds_of_the_added_Mg": "O at 1.92, O at 1.93, O at 1.93, O at 2.02 Å", "unpaired_electrons_tried_in_either_method": [0], "starts": {"HSE06": 1, "r²SCAN": 7}, "largest_force_ev_per_angstrom": 0.026, "relaxed_positions_of_atoms_that_moved_over_0.15_angstrom": {"O61": [3.82, 1.56, 2.06], "Mg105": [2.76, 0.16, 2.85]}}]}